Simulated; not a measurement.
{"formula": "Ba8RhPdAu2", "space_group": "P2/m", "property": "Bader charges", "method": {"name": "r²SCAN, with Bader's analysis of the density", "program": "our DFT code", "known_error": "In our tests on over 100 crystals, our DFT code's and VASP's mean charges of an element differed by 0.01 e in the median, and by about 0.3 e at most, in perchlorates, where our DFT code's match a calculation with all the electrons."}, "notes": ["Sites are numbered by element in the order of the structure's list, and are given only where an element's atoms differ by 0.05 e or more.", "A Bader charge is not an oxidation state: in a salt it's usually smaller, and in an alloy it also counts how the atoms share the space.", "Our own script averages the atoms' charges, and gives any maximum of the density on a bond between two like atoms of a non-metal or metalloid to those atoms.", "Electrons between the atoms, as in an electride, count as an atom's unless the density has a maximum there.", "The values leave out spin–orbit coupling."], "values": {"mean_charges_e": {"Ba": 0.9, "Rh": -2.01, "Pd": -1.77, "Au": -1.7}, "charges_of_unlike_sites_e": {"Ba1": 0.9, "Ba2": 0.93, "Ba3": 0.88}, "mean_basin_volumes_Å3": {"Ba": 43.3, "Rh": 47.5, "Pd": 48.9, "Au": 53.9}}, "structure": {"cell": {"a": 7.6, "b": 9.431, "c": 7.679, "beta": 90.44}, "sites": [["Ba", "2m", 0.2689, 0, 0.2995], ["Ba", "2n", 0.2786, 0.5, 0.3088], ["Ba", "4o", 0.2068, 0.2417, 0.8209], ["Rh", "1a", 0, 0, 0], ["Pd", "1b", 0, 0.5, 0], ["Au", "2l", 0.5, 0.2473, 0.5]], "relaxed_in": "r²SCAN", "starting_structure": "a calculated one from the Alexandria database"}, "ground_state": {"method": "r²SCAN", "program": "our DFT code", "energy_above_hull_meV_per_atom": 0, "magnetic_order": "none"}, "run_times": {"this_property": ["Our DFT code, r²SCAN single point with Bader charges (12 atoms, 160 k-points): 21 s on 16 vCPUs (AMD EPYC)."]}}